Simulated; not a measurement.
{"formula": "SrB2Cl8", "space_group": "C2/c", "property": "orbital make-up of the electronic states", "method": {"name": "r²SCAN+rVV10, with Löwdin's projections of the states", "program": "our DFT code", "known_error": "In our tests on 61 crystals, our DFT code and VASP agreed within 0.05 eV on a centre and 1 point on a share nine times in ten, but another choice of orbitals often changes a share by 10 to 60% of itself, and typically moves a centre by 0.1 eV, or by 0.3 for an early metal's d and 0.7 for a metal's p."}, "notes": ["Our DFT code projects the states on free atoms' orbitals, made orthogonal by Löwdin's method, and our own script averages over energy, so counts and shares are approximate.", "A shell's centre is the mean energy of the middle 80% of its filled states, over all its element's atoms, and its marks are the means around their 10% and 90% points. Its count includes its share of the bonds, so a formally empty shell has one too.", "Energies are from the valence-band top, and states are counted down to −17 eV. A shell may have gaps between its marks, so its centre is a mean and needn't be a level. Weight in a distant band can pull a mark far out, and the centre too.", "The shares of the highest filled and the lowest empty state are means over any states that are degenerate with them. Those within 0.3 eV can differ, since a flatter band nearby can outweigh that state.", "The rest of the states lies in shells that aren't named, such as most elements' outer s, or in no orbital, as between the atoms. Most metals' empty p shells aren't projected on, so their neighbours' counts and shares take in part of that weight.", "The empty d shell of Sr is projected on for the shares, and not for the counts.", "The d shell of Sr is wide enough to take in part of the neighbours' states, so its weight in the filled states can be too high.", "The remaining notes are on the crystal's structure and ground state.", "The gap of a halide in r²SCAN+rVV10 is typically 25 to 35% too narrow, by our tests."], "structure": {"cell": {"a": 15.571, "b": 8.928, "c": 9.802, "beta": 127.92}, "sites": [["Sr", "4e", 0, 0.0402, 0.25], ["B", "8f", 0.1031, 0.2621, 0.0643], ["Cl", "8f", 0.0455, 0.1918, 0.5762], ["Cl", "8f", 0.1109, 0.4417, -0.0077], ["Cl", "8f", 0.1505, 0.2677, 0.2923], ["Cl", "8f", 0.1857, 0.118, 0.0529]], "relaxed_in": "r²SCAN+rVV10", "starting_structure": "a calculated one from the Alexandria database"}, "values": {"filled_shells": {"B 2p": {"electrons_per_atom": 2.1, "centre_eV": null, "lower_mark_eV": null, "upper_mark_eV": -3.7}, "Cl 3p": {"electrons_per_atom": 5.3, "centre_eV": -1.9, "lower_mark_eV": -4.7, "upper_mark_eV": -0.3}}, "shares_within_0.3_eV_of_the_valence_band_top_percent": {"Cl 3p": 99, "the rest": 1}, "shares_within_0.3_eV_of_the_conduction_band_bottom_percent": {"Sr 4d": 52, "Cl 3p": 12, "B 2p": 5, "the rest": 30}, "shares_of_the_highest_filled_state_percent": {"Cl 3p": 99, "the rest": 1}, "shares_of_the_lowest_empty_state_percent": {"Sr 4d": 43, "Cl 3p": 15, "B 2p": 7, "the rest": 35}}, "ground_state": {"method": "r²SCAN+rVV10", "program": "our DFT code", "energy_above_hull_meV_per_atom": 37, "magnetic_order": "none"}, "notes_on_the_results": {"notes": ["Part of B 2p lies far down, among the s bands, which pull its lower mark down to −14.4 eV, and can pull its centre too, which comes out at −7.58 eV, so neither is given as a value."]}, "run_times": {"this_property": ["Our DFT code, r²SCAN+rVV10 single point with density of states, 2 runs (22 atoms, 4×4×4 k-mesh, 8×8×8 k-mesh for the density of states): 36 s to 1.8 min each on 16 vCPUs.", "Of these, the runs added for the analysis of the shells (methods run: r²SCAN+rVV10) used 29 vCPU-minutes.", "Of these, the runs added for the analysis of the band edges (methods run: r²SCAN+rVV10) used 9.6 vCPU-minutes.", "A calculation may also rest on runs that weren't added for it."]}}